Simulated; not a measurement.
{"material": "amorphous SiO₂/largely crystalline HfO₂ with an oxide layer of 75% Sr and 25% Zr", "family": "dipole layers between amorphous silica and largely crystalline hafnia", "design": {"dopant": "Sr", "codopant": "Zr", "share": 25}, "added_cations_1e14_per_cm2": {"Sr": 5.44, "Zr": 1.81}, "method": "Learned potentials made this structure. NEP89 quenched the two films, and PET-MAD relaxed them, and then, with every mass set to 25 u, melted the middle of the stack at 5000 K, held it at 3200 K for 4.5 ps, cooled it to 1400 K in 9 ps and then to 100 K, and relaxed it. r²SCAN at 500 eV (PAW, Γ point, dipole correction) then relaxed it for up to 12 steps, towards 0.12 eV/Å. Atoms tagged 0 stayed where the potentials put them, and those tagged 2 moved as one body. The undoped stacks' and crystalline oxides' values were calculated beforehand in the DFT code, with the same PAW files. A threshold shift is the vacuum step of a blank, which is the same stack with a layer of HfO₂, less this stack's.", "check_against_measurements": "This method missed its check: for six elements, differences between mean shifts were 0.32 V off, where 0.25 was allowed and predicting no change gives 0.44. That supports a large change's direction, and not its size. The other quantities are unchecked. Measured with Sr alone, in other stacks: the most negative of five caps of unknown dose (Kirsch et al., Applied Physics Letters, 2008), whose shifts were 0.25 to 0.6 V in size (Sivasubramani et al., VLSI Symposium 2007). No measured shift was compared for Zr.", "limits": "There is no silicon channel, gate metal or fixed charge, and the layer was put at the interface by hand. The potentials have no explicit long-range electrostatics. PET-MAD's energies favour large dipoles more than r²SCAN's do, so it probably exaggerates differences between layers. The slab's free faces can set its gap. The melt's height is fixed by an assumed volume for each oxide, which the added thickness mostly repeats.", "note": "This is one small glass. Its step scatters from glass to glass by 0.6 to 1.2 V, depending on the layer, so only the mean of many is a prediction. A state's shares are as the DFT code divides it among the atoms, and another division would give other shares.", "zero_of_the_shifts": "The blank only adds HfO₂ to HfO₂, which should shift nothing, yet its vacuum step lies 0.26 ± 0.05 V from that of the stack with no layer, for an unknown cause. So the zero of these shifts is unsure by about that much, and those from the blank were mostly more negative than the measured ones.", "threshold_shift_of_all_cells_V": {"mean": -1.057, "standard_error": 0.075, "cells": 128, "mean_from_the_stack_with_no_layer": -0.793}, "r2SCAN": {"vacuum_step_hafnia_less_silica_eV": -1.268, "slab_gap_eV": 4.012, "highest_filled_state_shares": {"O": 0.94, "Si": 0.04, "Hf": 0.0, "Sr": 0.01, "Zr": 0.0}, "lowest_empty_state_shares": {"O": 0.4, "Si": 0.01, "Hf": 0.09, "Sr": 0.06, "Zr": 0.44}, "threshold_shift_V": -0.676, "largest_force_left_eV_per_angstrom": 0.108, "dopants": {"Sr": {"effective_coordination_number": 4.88, "oxygen_bond_angstrom": 2.501, "share_of_its_oxygens_on_Si": 0.54, "share_of_its_oxygens_on_Hf": 0.46}, "Zr": {"effective_coordination_number": 4.5, "oxygen_bond_angstrom": 2.045, "share_of_its_oxygens_on_Si": 0.1, "share_of_its_oxygens_on_Hf": 0.7}}, "Si_O_Si_bridges": 44, "oxygens_on_one_Si": 8, "O_O_bonds": 0}, "structure_from_the_learned_potentials": {"cell_angstrom": [10.5, 10.5, 29.0], "elements": "O O O O O Si Si O Si Si Si Si O O O O O O Si O O O Si O Si Si O Si Si O O O O O O Si O O O O Si O O O O Si Si Si O O O Si Si Si O O O O O O O Si O O O Si O O Si Si O O Hf Hf O Hf Hf O Hf O O O O O Hf O O O O Hf O O Hf Hf Hf Hf Hf O Hf O O Hf Hf O O O O O O O O Hf O O Hf O Hf O O O O O Hf O O Hf O O O O O Hf O O O O Hf O Hf O O O Hf O O Sr Sr O Sr Sr Sr O O O Zr O O Zr O Sr O O", "tags": "111000101010110100111100010011000101110011101011010100111101110001110000212121122211121111122121111122212111222222222221211111122122211121121222111111111111111111", "positions_angstrom": [[7.808, 2.614, 11.526], [1.0, 8.324, 9.359], [2.046, 10.462, 10.856], [3.056, 2.138, 5.278], [9.836, 2.84, 7.57], [6.588, 8.017, 8.527], [5.898, 8.974, 13.762], [6.633, 6.939, 7.323], [2.291, 9.237, 9.845], [5.746, 5.693, 6.835], [6.735, 7.337, 11.618], [9.728, 3.36, 6.016], [9.192, 9.543, 10.521], [6.187, 5.977, 12.362], [7.892, 8.933, 8.373], [2.316, 2.575, 11.489], [4.562, 0.267, 6.445], [6.863, 2.815, 7.511], [9.534, 8.216, 11.408], [2.022, 3.835, 13.899], [4.668, 10.09, 13.775], [5.896, 8.583, 12.192], [1.737, 2.535, 6.111], [1.404, 1.349, 7.188], [3.181, 6.99, 6.691], [0.614, 6.759, 9.631], [0.522, 5.616, 8.52], [4.098, 9.515, 7.312], [1.23, 1.377, 11.136], [5.641, 1.127, 11.809], [2.936, 9.624, 8.463], [5.341, 8.984, 8.201], [10.031, 4.957, 6.141], [0.414, 1.119, 12.48], [1.696, 6.51, 6.29], [3.014, 3.116, 12.856], [3.336, 8.251, 10.606], [3.576, 6.432, 13.144], [3.284, 7.019, 8.325], [5.412, 4.876, 8.196], [5.152, 1.1, 13.322], [0.513, 1.72, 9.711], [6.607, 7.343, 10.006], [1.871, 3.975, 6.88], [3.746, 1.87, 13.657], [6.883, 3.196, 5.916], [3.313, 6.764, 9.949], [4.58, 5.598, 12.233], [3.531, 8.483, 6.189], [4.384, 5.805, 10.61], [0.426, 2.668, 5.156], [6.981, 0.455, 15.423], [5.512, 3.273, 8.311], [0.095, 1.511, 8.143], [9.771, 6.834, 10.488], [0.278, 8.384, 12.364], [1.871, 6.16, 10.501], [5.778, 7.772, 14.769], [6.562, 4.777, 5.786], [7.317, 0.681, 9.732], [8.225, 7.614, 12.205], [8.476, 10.192, 9.189], [9.449, 0.382, 8.045], [4.343, 6.039, 6.111], [8.344, 2.953, 5.308], [6.698, 1.85, 10.726], [5.665, 2.752, 9.816], [7.181, 1.59, 18.145], [0.892, 5.282, 6.981], [4.426, 1.811, 6.069], [4.299, 2.592, 7.492], [5.72, 2.302, 5.221], [7.283, 1.799, 23.414], [0.282, 2.71, 19.645], [2.03, 0.656, 23.834], [0.092, 8.378, 19.736], [3.783, 1.806, 23.414], [5.542, 9.492, 20.172], [8.856, 0.359, 18.162], [2.027, 5.909, 23.842], [0.28, 3.059, 21.835], [9.03, 8.349, 23.783], [5.551, 7.02, 19.865], [10.005, 9.068, 17.866], [3.847, 2.76, 19.731], [5.535, 0.655, 23.837], [3.846, 4.138, 18.232], [3.609, 6.732, 18.345], [2.093, 1.692, 19.646], [7.298, 2.868, 19.715], [9.025, 1.699, 19.81], [0.278, 5.584, 22.027], [3.778, 7.059, 23.412], [2.184, 0.613, 17.65], [9.031, 9.717, 22.305], [5.575, 5.508, 18.424], [7.278, 8.108, 19.651], [5.539, 1.682, 20.022], [8.98, 5.521, 18.444], [9.065, 6.972, 19.849], [9.028, 5.907, 23.844], [0.28, 1.802, 23.415], [5.532, 9.72, 22.309], [4.027, 1.61, 17.964], [5.53, 5.911, 23.841], [1.971, 9.129, 20.124], [7.235, 9.497, 18.22], [1.988, 4.265, 20.157], [7.283, 0.334, 22.016], [5.53, 3.098, 23.789], [9.031, 3.094, 23.797], [2.03, 9.723, 22.305], [2.027, 8.35, 23.777], [0.279, 8.31, 21.824], [7.281, 7.056, 23.414], [0.279, 0.337, 22.019], [9.03, 4.466, 22.322], [7.29, 3.057, 21.836], [5.526, 8.352, 23.783], [3.822, 9.627, 18.221], [3.781, 8.311, 21.825], [7.368, 4.27, 18.212], [2.155, 5.288, 18.395], [0.932, 6.926, 18.536], [2.05, 2.047, 16.203], [5.572, 0.28, 18.448], [9.539, 6.359, 16.633], [7.285, 8.306, 21.827], [3.779, 5.584, 22.028], [0.232, 1.218, 18.057], [3.784, 0.337, 22.021], [5.53, 4.472, 22.319], [2.032, 3.097, 23.789], [5.715, 0.245, 16.358], [9.12, 4.219, 20.14], [5.57, 4.238, 20.144], [0.278, 7.058, 23.411], [5.39, 5.307, 16.402], [3.869, 8.299, 19.674], [9.029, 0.651, 23.835], [8.992, 9.573, 20.17], [7.282, 5.583, 22.028], [2.027, 4.47, 22.318], [3.782, 3.059, 21.832], [7.219, 9.846, 14.213], [8.924, 2.031, 13.451], [3.736, 6.982, 15.604], [9.787, 3.82, 14.841], [4.515, 2.962, 16.061], [7.398, 6.15, 15.409], [1.13, 6.104, 12.996], [1.274, 7.586, 14.819], [8.444, 0.731, 16.024], [4.331, 4.015, 12.515], [0.534, 7.77, 16.607], [7.272, 6.72, 18.06], [1.733, 9.568, 16.449], [0.905, 3.68, 15.816], [6.325, 1.69, 14.369], [1.739, 9.785, 13.73], [0.298, 4.073, 18.022], [1.953, 5.342, 16.372]]}, "structure_after_r2SCAN": {"cell_angstrom": [10.5, 10.5, 29.0], "elements": "O O O O O Si Si O Si Si Si Si O O O O O O Si O O O Si O Si Si O Si Si O O O O O O Si O O O O Si O O O O Si Si Si O O O Si Si Si O O O O O O O Si O O O Si O O Si Si O O Hf Hf O Hf Hf O Hf O O O O O Hf O O O O Hf O O Hf Hf Hf Hf Hf O Hf O O Hf Hf O O O O O O O O Hf O O Hf O Hf O O O O O Hf O O Hf O O O O O Hf O O O O Hf O Hf O O O Hf O O Sr Sr O Sr Sr Sr O O O Zr O O Zr O Sr O O", "tags": "111000101010110100111100010011000101110011101011010100111101110001110000212121122211121111122121111122212111222222222221211111122122211121121222111111111111111111", "positions_angstrom": [[7.726, 2.589, 11.493], [0.99, 8.341, 9.342], [2.026, 10.47, 10.839], [3.056, 2.138, 5.278], [9.836, 2.84, 7.57], [6.588, 8.017, 8.527], [5.821, 8.938, 13.652], [6.633, 6.939, 7.323], [2.286, 9.239, 9.842], [5.746, 5.693, 6.835], [6.712, 7.28, 11.575], [9.728, 3.36, 6.016], [9.136, 9.571, 10.528], [6.17, 5.916, 12.32], [7.892, 8.933, 8.373], [2.292, 2.605, 11.376], [4.562, 0.267, 6.445], [6.863, 2.815, 7.511], [9.485, 8.223, 11.379], [1.978, 3.824, 13.797], [4.571, 10.028, 13.645], [5.828, 8.515, 12.092], [1.737, 2.535, 6.111], [1.404, 1.349, 7.188], [3.181, 6.99, 6.691], [0.588, 6.783, 9.611], [0.522, 5.616, 8.52], [4.098, 9.515, 7.312], [1.218, 1.387, 11.099], [5.556, 1.048, 11.694], [2.936, 9.624, 8.463], [5.341, 8.984, 8.201], [10.031, 4.957, 6.141], [0.39, 1.16, 12.437], [1.696, 6.51, 6.29], [2.965, 3.098, 12.763], [3.315, 8.241, 10.605], [3.544, 6.363, 13.083], [3.284, 7.019, 8.325], [5.412, 4.876, 8.196], [5.043, 1.04, 13.196], [0.48, 1.73, 9.698], [6.609, 7.282, 9.967], [1.871, 3.975, 6.88], [3.629, 1.794, 13.525], [6.883, 3.196, 5.916], [3.283, 6.758, 9.946], [4.559, 5.539, 12.185], [3.531, 8.483, 6.189], [4.349, 5.768, 10.572], [0.426, 2.668, 5.156], [6.856, 0.457, 15.27], [5.512, 3.273, 8.311], [0.095, 1.511, 8.143], [9.72, 6.87, 10.423], [0.233, 8.388, 12.323], [1.832, 6.18, 10.497], [5.734, 7.744, 14.667], [6.562, 4.777, 5.786], [7.276, 0.688, 9.665], [8.187, 7.589, 12.178], [8.456, 10.206, 9.173], [9.449, 0.382, 8.045], [4.343, 6.039, 6.111], [8.344, 2.953, 5.308], [6.637, 1.817, 10.683], [5.618, 2.751, 9.808], [7.02, 1.582, 17.954], [0.892, 5.282, 6.981], [4.426, 1.811, 6.069], [4.299, 2.592, 7.492], [5.72, 2.302, 5.221], [7.112, 1.79, 23.202], [0.117, 2.706, 19.452], [1.86, 0.647, 23.622], [-0.07, 8.376, 19.528], [3.612, 1.797, 23.202], [5.372, 9.481, 19.961], [8.704, 0.352, 17.999], [1.856, 5.9, 23.63], [0.109, 3.05, 21.623], [8.86, 8.34, 23.571], [5.387, 7.017, 19.649], [9.84, 9.051, 17.665], [3.687, 2.753, 19.526], [5.364, 0.647, 23.625], [3.679, 4.13, 18.025], [3.44, 6.723, 18.149], [1.936, 1.691, 19.459], [7.134, 2.863, 19.506], [8.856, 1.7, 19.632], [0.107, 5.576, 21.815], [3.607, 7.05, 23.2], [2.021, 0.615, 17.482], [8.86, 9.708, 22.093], [5.422, 5.501, 18.23], [7.118, 8.098, 19.443], [5.376, 1.674, 19.83], [8.826, 5.525, 18.251], [8.903, 6.977, 19.653], [8.857, 5.898, 23.633], [0.109, 1.793, 23.203], [5.361, 9.712, 22.097], [3.874, 1.602, 17.764], [5.359, 5.903, 23.629], [1.807, 9.139, 19.901], [7.082, 9.49, 18.024], [1.814, 4.257, 19.954], [7.112, 0.325, 21.805], [5.359, 3.089, 23.577], [8.86, 3.085, 23.585], [1.859, 9.714, 22.093], [1.856, 8.342, 23.566], [0.108, 8.302, 21.613], [7.11, 7.048, 23.202], [0.108, 0.329, 21.807], [8.859, 4.458, 22.11], [7.119, 3.048, 21.624], [5.356, 8.343, 23.572], [3.674, 9.605, 18.0], [3.61, 8.302, 21.614], [7.222, 4.258, 17.997], [1.996, 5.278, 18.194], [0.765, 6.903, 18.362], [1.883, 2.026, 16.026], [5.414, 0.267, 18.254], [9.4, 6.339, 16.422], [7.114, 8.297, 21.615], [3.608, 5.575, 21.817], [0.069, 1.212, 17.888], [3.613, 0.328, 21.809], [5.359, 4.463, 22.107], [1.861, 3.088, 23.577], [5.578, 0.206, 16.175], [8.962, 4.22, 19.926], [5.404, 4.234, 19.931], [0.108, 7.05, 23.199], [5.245, 5.282, 16.217], [3.702, 8.296, 19.462], [8.858, 0.642, 23.623], [8.833, 9.578, 19.958], [7.111, 5.574, 21.816], [1.856, 4.461, 22.106], [3.611, 3.05, 21.62], [7.126, 9.852, 14.06], [8.846, 1.966, 13.376], [3.648, 7.019, 15.49], [9.677, 3.85, 14.632], [4.349, 2.969, 15.868], [7.285, 6.007, 15.186], [1.076, 6.082, 12.943], [1.247, 7.592, 14.698], [8.32, 0.756, 15.857], [4.329, 3.954, 12.48], [0.386, 7.742, 16.429], [7.127, 6.705, 17.867], [1.553, 9.584, 16.295], [0.762, 3.678, 15.662], [6.194, 1.68, 14.232], [1.639, 9.85, 13.716], [0.145, 4.057, 17.81], [1.796, 5.357, 16.183]]}, "run_times": ["melt and quench of 2 cells with the learned potential PET-MAD, 64 runs (162 atoms): 3,407 to 6,170 s each on 4 vCPUs (AMD EPYC).", "r²SCAN relaxation, 128 runs (162 atoms): 111 to 1,262 s each on 16 vCPUs (AMD EPYC, Intel Xeon).", "HSE06 single point, 4 runs (162 atoms): 439 to 702 s each on 16 vCPUs (AMD EPYC)."]}